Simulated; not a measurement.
{"formula": "Y2MgMnO6", "space_group": "P2_1/c", "property": "lattice thermal conductivity", "of": {"temperature_K": 300}, "method": {"name": "the phonons' Boltzmann equation with three-phonon, four-phonon and isotope scattering but none by spins, and wave-like tunnelling between branches, on forces from r²SCAN+U", "program": "The DFT code, phono3py 4.13 and FourPhonon 1.3, with our own scripts for the force constants", "known_error": "In our test of r²SCAN near 300 K on 44 crystals that are bonded in three dimensions, it lay typically 13% above single crystals' measured values and 50% above polycrystals', and one in ten was off by a factor of 2. None of those was a metal or a magnet, or held hydrogen."}, "notes": ["The crystal is taken as perfectly ordered, and any mixing of its elements on one kind of site, as in a solid solution, would usually lower the conductivity, and greatly if their masses differ widely.", "The conductivity is a mean over directions, for the perfect lattice as it is at 0 K, whether or not that survives to this temperature.", "The force constants were fitted to the forces in 70 randomly displaced supercells, with Born charges found by perturbation theory with PBEsol+U, on the crystal as relaxed in that, with a U of 3.9 eV on Mn.", "The forces are those of the ferromagnetic state that was calculated, at 0 K. Heat that the spins carry is left out, and so is their scattering of phonons. That scattering would lower the lattice's part, above all where the spins are disordered. In our test at 300 K, MnF₂, MnO and MnTe, and NiO and Fe₂O₃ with a U, came out at 0.7 to 1.4 times their measured conductivities, but Cr₂O₃ at 3.4 times.", "The strongest bonds set the cubic forces' share, which says little of a loosely held atom.", "The carriers' medians are weighted by the heat that each mode carries, and that of the free path needn't be the product of the other two. These medians follow whichever modes still carry the heat, so more scattering can raise them.", "Branches are counted from the lowest at each wavevector.", "The phonons' mesh has 315 wavevectors, and a listed mode's share of the heat is that of all its equivalent wavevectors together. The modes nearest Γ also stand for the longer waves that the mesh misses, so their shares, and those of the lowest frequencies, depend on the mesh.", "Tunnelling between branches is in the conductivity, and is left out of the shares of the heat and of the medians.", "The heat capacity and the diffusivity too are the vibrations' alone.", "Wavevectors q are in the reciprocal axes of the conventional cell.", "The remaining notes are on the crystal's structure and ground state.", "In our tests on oxides, the gap in r²SCAN with a U missed measured ones by 0.5 eV on average, and was about as often too wide as too narrow.", "r²SCAN+U can choose the wrong magnetic order, or give one to a crystal that really has none."], "caution": "The crystal's structure or ground state is in some doubt; see the notes after the results.", "structure": {"cell": {"a": 5.242, "b": 5.521, "c": 9.165, "beta": 124.85}, "sites": [["Y", "4e", 0.2319, 0.0665, 0.7488], ["Mg", "2a", 0, 0, 0], ["Mn", "2d", 0.5, 0, 0.5], ["O", "4e", 0.1545, 0.1888, 0.4489], ["O", "4e", 0.2595, 0.7093, 0.444], ["O", "4e", 0.3629, 0.0355, 0.2594]], "relaxed_in": "r²SCAN+U (U = 1.7 eV on Mn)", "starting_structure": "a calculated one from the Alexandria database"}, "values": {"conductivity_W_per_m_K": 7.2, "conductivity_by_axis_W_per_m_K": {"a": 7.1, "b": 7.0, "c": 7.2}, "principal_conductivities_W_per_m_K": [7.0, 7.1, 7.5], "isotopically_pure_conductivity_W_per_m_K": 7.2, "conductivity_in_100_nm_grains_W_per_m_K": 4.5, "conductivity_by_axis_within_one_100_nm_grain_W_per_m_K": {"a": 4.5, "b": 4.3, "c": 4.5}, "frequency_below_which_heat_is_carried_in_100_nm_grains_cm-1": {"50%": 90, "90%": 289}, "percent_of_heat_by_the_lowest_three_branches_in_100_nm_grains": 68, "lattice_thermal_diffusivity_mm2_per_s": 2.5, "isochoric_heat_capacity_MJ_per_m3_K": 2.88, "heat_carriers": {"median_free_path_nm": 64, "median_speed_km_per_s": 3.9, "median_lifetime_ps": 12, "percent_of_heat_capacity_that_carries_half_the_heat": 0.45}, "frequency_below_which_heat_is_carried_cm-1": {"50%": 71, "90%": 193}, "percent_of_heat_by_frequency_cm-1": {"0 to 50": 21, "50 to 100": 52, "100 to 150": 13, "150 to 200": 4, "200 to 250": 3, "250 to 300": 1, "300 to 350": 1, "over 350": 4}, "percent_of_heat_by_branch": {"1": 25, "2": 27, "3": 28, "4": 3, "5": 1, "6": 1, "7 to 60": 15}, "modes_that_carry_the_most_heat": [{"branch": 3, "at": "q = (1/9, 0, −1/5)", "equivalent_wavevectors": 2, "frequency_cm-1": 60, "speed_km_per_s": 7.1, "lifetime_ps": 30, "percent_of_heat": 4.5}, {"branch": 3, "at": "q = (0, 1/7, 0)", "equivalent_wavevectors": 2, "frequency_cm-1": 61, "speed_km_per_s": 6.7, "lifetime_ps": 24, "percent_of_heat": 3.9}, {"branch": 3, "at": "q = (1/9, 0, 0)", "equivalent_wavevectors": 2, "frequency_cm-1": 64, "speed_km_per_s": 7.2, "lifetime_ps": 24, "percent_of_heat": 3.8}, {"branch": 3, "at": "q = (0, 1/7, 1/5)", "equivalent_wavevectors": 4, "frequency_cm-1": 93, "speed_km_per_s": 6.8, "lifetime_ps": 12, "percent_of_heat": 2.9}, {"branch": 3, "at": "q = (1/9, 1/7, −1/5)", "equivalent_wavevectors": 4, "frequency_cm-1": 88, "speed_km_per_s": 6.9, "lifetime_ps": 11, "percent_of_heat": 2.9}, {"branch": 2, "at": "q = (0, 1/7, 0)", "equivalent_wavevectors": 2, "frequency_cm-1": 41, "speed_km_per_s": 4.7, "lifetime_ps": 36, "percent_of_heat": 2.8}, {"branch": 3, "at": "q = (1/9, 1/7, 0)", "equivalent_wavevectors": 4, "frequency_cm-1": 90, "speed_km_per_s": 6.7, "lifetime_ps": 11, "percent_of_heat": 2.7}, {"branch": 2, "at": "q = (1/9, 1/7, −1/5)", "equivalent_wavevectors": 4, "frequency_cm-1": 52, "speed_km_per_s": 4.2, "lifetime_ps": 25, "percent_of_heat": 2.4}], "heat_capacity_weighted_anharmonic_linewidth_percent_of_frequency": 1.6, "cubic_forces_at_classical_thermal_displacements_percent_of_harmonic": 13, "four_phonon_percent_of_heat_carrying_phonons_scattering": 5, "tunnelling_percent_of_conductivity": 6}, "ground_state": {"method": "r²SCAN+U", "program": "dft", "energy_above_hull_meV_per_atom": 0, "magnetic_order": "ferromagnetic", "kind_of_order_is_decided_in_this_method": false}, "notes_on_the_results": {"notes": ["The direction of the lowest principal value lies along b.", "The conductivity would be 6% higher without four-phonon scattering, and unchanged in the relaxation-time approximation.", "Our own correction for the longest sound waves, which phono3py's mesh samples poorly, gives 19% of the conductivity.", "The grains' walls are taken to scatter every phonon. The conductivity in grains includes 0.41 W/(m K) of tunnelling, which was calculated again with the walls' scattering added to the modes' widths. The values by axis within one grain include tunnelling.", "Tunnelling isn't calculated again for the mean values without four-phonon scattering and with one isotope of each element, but is held at 0.40 W/(m K).", "By the fitted force constants, the lowest optical mode at Γ is 114 cm⁻¹, with 75% of its kinetic energy on Y and 15% on O; and the lowest mode of the waves that double the cell, at q = (0, 0, 1/2), is 86 cm⁻¹, moving the atoms mostly along a, with 59% of its kinetic energy on Y, 24% on O and 12% on Mn. A mode can be low because its atoms are heavy, so these shares needn't show which atom is held most loosely.", "A separate calculation of its harmonic spectrum, by frozen waves, found no imaginary mode at its own wavevectors.", "The remaining notes are on the crystal's structure and ground state.", "The magnetic order is undecided, since the lowest states are too close to rank with confidence.", "The gap depends on the order: in r²SCAN+U and on the same k-points, another state, with opposed spins and no net moment, has a gap that is 0.16 eV wider."]}, "run_times": {"this_property": ["Drawing of randomly displaced supercells: 2 s on 4 vCPUs (AMD EPYC).", "r²SCAN+U single point, 74 runs (spin-polarised): from 7 s (60 atoms, 6 k-points) to 42 s (100 atoms, 2×2×2 k-mesh) on 16 vCPUs (AMD EPYC), summing to 27 min.", "PBEsol+U single point (20 atoms, 48 k-points, spin-polarised): 17 s on 4 vCPUs (AMD EPYC).", "PBEsol+U single point (20 atoms, 200 k-points, spin-polarised): 12 s on 16 vCPUs (AMD EPYC).", "PBEsol+U relaxation (20 atoms, 48 k-points, spin-polarised, 5 steps): 12 s on 16 vCPUs (AMD EPYC).", "PBEsol+U single point with band energies, 2 runs (20 atoms, 200 k-points, spin-polarised): 17 s (bands at 26 k-points) and 21 s (bands at 116 k-points) on 16 vCPUs (AMD EPYC).", "PBEsol+U DFPT permittivity and Born charges with their ground state (20 atoms, 72 k-points, further k-points of its own for the field's response, spin-polarised): 51 s on 16 vCPUs (AMD EPYC).", "phono3py and FourPhonon, phonon Boltzmann transport with three-phonon scattering and randomly sampled four-phonon processes, after a fit of force constants to given forces (20 atoms, 315 three-phonon q-points): 7.3 min on 16 vCPUs (AMD EPYC).", "Together these used 9.7 vCPU-hours."]}}